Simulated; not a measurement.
{"formula": "ScNiBi", "space_group": "F-43m", "property": "elastic stiffness", "method": {"name": "r²SCAN, from the stresses under strains of about 1% with the atoms relaxed, at 0 K", "program": "dft", "known_error": "In our tests of r²SCAN on semiconductors and insulators without moments, the bulk modulus was typically 6% from the measured one (167 crystals), and the shear modulus 4%, mostly too high (57)."}, "notes": ["The constants are the independent ones, in Voigt's notation.", "The first three moduli are a polycrystal's, as Hill's means of Reuss's and Voigt's bounds, and they give the sound speeds and the Debye temperature. The hydrostatic bulk modulus is a single crystal's, in the limit of zero pressure. The minimum conductivity is Cahill's estimate of what vibrations alone would carry in the same solid fully disordered, at high temperature, and isn't the crystal's.", "An elastically stable crystal can still have unstable vibrations.", "The values leave out spin–orbit coupling.", "The remaining notes are on the crystal's structure and ground state.", "Without spin–orbit coupling, the gap in r²SCAN of a compound of Pb, Bi or Po can be far wider than the real one, as it is in PbTe and Bi₂Te₃."], "structure": {"cell": {"a": 6.21}, "sites": [["Sc", "4a", 0, 0, 0], ["Ni", "4c", 0.25, 0.25, 0.25], ["Bi", "4b", 0.5, 0.5, 0.5]], "relaxed_in": "r²SCAN", "starting_structure": "a calculated one from the Materials Project"}, "values": {"bulk_modulus_GPa": 99.4, "shear_modulus_GPa": 61.1, "young_modulus_GPa": 152, "poisson_ratio": 0.24, "elastically_stable": true, "elastic_constants_GPa": {"C11": 188, "C12": 54.9, "C44": 57.6}, "density_g_per_cm3": 8.67, "hydrostatic_bulk_modulus_GPa": 99.4, "bulk_modulus_bounds_GPa": [99.4, 99.4], "shear_modulus_bounds_GPa": [60.9, 61.3], "universal_anisotropy_index": 0.03, "bulk_over_shear_modulus": 1.63, "young_moduli_along_x_y_z_GPa": [164, 164, 164], "linear_compressibilities_along_x_y_z_per_TPa": [3.35, 3.35, 3.35], "longitudinal_sound_speed_km_per_s": 4.57, "transverse_sound_speed_km_per_s": 2.65, "mean_sound_speed_km_per_s": 2.95, "debye_temperature_K": 323, "minimum_lattice_thermal_conductivity_W_per_m_K": 0.75}, "ground_state": {"method": "r²SCAN", "program": "dft", "energy_above_hull_meV_per_atom": 0, "magnetic_order": "none"}, "run_times": {"this_property": ["r²SCAN relaxation in a fixed cell for the elastic constants, 2 runs (3 atoms, 17×17×17 k-mesh, 4 steps): 27 to 32 s each on 16 vCPUs (AMD EPYC)."]}}